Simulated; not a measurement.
{"formula": "NaEuO2", "space_group": "C2/c", "property": "plasma frequency and Fermi velocity", "method": {"name": "r²SCAN", "program": "The DFT code and BoltzTraP2 26.3.1", "known_error": "In our tests on 28 metals, its plasma frequencies missed the measured ones by 13% in the median and were mostly too high, most of all in the magnets Fe and FeSn, at 1.7 and 2.6 times the measured."}, "notes": ["BoltzTraP2 interpolated the bands from 1986 irreducible k-points. The sums over the Fermi surface are at 300 K, without spin–orbit coupling. The plasma frequency is Drude's, unscreened. All electrons are taken to have one mean free path λ, which isn't calculated. Correlations that make electrons heavier are left out.", "r²SCAN puts europium's filled 4f states too high, so the real crystal may be a semiconductor, with no Fermi surface.", "These are the figures of the magnetic order that is given, and can change much with that order.", "The remaining notes are on the crystal's structure and ground state.", "r²SCAN can make the volume of a compound of divalent Eu 5% too small. It also binds trivalent Eu too weakly, by about 0.6 eV for each Eu atom beyond its usual error, in our test against measurement.", "r²SCAN can choose the wrong magnetic order in a metal."], "caution": "Some of these results are doubtful; see the notes after them.", "structure": {"cell": {"a": 6.694, "b": 13.545, "c": 6.068, "beta": 123.01}, "sites": [["Na", "4e", 0, 0.0566, 0.25], ["Na", "4e", 0, 0.8185, 0.25], ["Eu", "4e", 0, 0.3071, 0.25], ["Eu", "4e", 0, 0.5671, 0.25], ["O", "8f", 0.2091, 0.4368, 0.2086], ["O", "8f", 0.231, 0.3123, 0.7104]], "relaxed_in": "r²SCAN", "starting_structure": "a guess, made by putting other elements into another crystal's structure, and relaxing or resizing it with learned potentials"}, "values": {"plasma_frequency_eV": 0.22, "rms_fermi_velocity_1e5_m_per_s": 0.84, "resistivity_times_mean_free_path_1e-16_ohm_m2": 942, "lowest_plasma_frequency_eV": 0.16, "highest_plasma_frequency_eV": 0.25, "resistivity_times_mean_free_path_along_best_axis_1e-16_ohm_m2": 717, "resistivity_times_mean_free_path_along_worst_axis_1e-16_ohm_m2": null, "spin_polarisation_of_current_percent": 100}, "ground_state": {"method": "r²SCAN", "program": "dft", "energy_above_hull_meV_per_atom": 0, "magnetic_order": "ferromagnetic"}, "notes_on_the_results": {"notes": ["The plasma frequency is 0.25 eV along b, 0.23 at 7° from the normal to the bc plane and 0.16 at 7° from c, with a root mean square of 0.22.", "The resistivity times λ is 717 × 10⁻¹⁶ Ω m² normal to the bc plane, 868 along b and 1600 along c, with a harmonic mean of 942. A product of over 999 isn't given as a value, since it is only rough, and the k-mesh's noise can make it far too low.", "The mean plasma frequency is 0.22 eV for the majority spin and 0.00 eV for the minority spin, which add in squares. In these sums the two spins have 0.04 and 0.00 states per eV and atom. With one relaxation time, the current's spin polarisation is 100%, in favour of the majority spin.", "A plasma frequency under 0.2 eV may be mostly the k-mesh's noise.", "In this method it has few carriers, whose number rests on a slight overlap of the bands, so these figures are only rough.", "The remaining notes are on the crystal's structure and ground state.", "Its Eu has a moment of about 6 μB, which marks it as trivalent, or nearly so. The real trivalent ion has no moment in its ground state, since its orbital moment, which is left out here, cancels its spin. r²SCAN also puts its one empty majority-spin 4f level at or just above the Fermi level, which closes any real gap or makes it far too narrow.", "r²SCAN puts europium's filled 4f states too high, which often closes a gap, and then makes its magnetic order unreliable. In that functional the crystal's electrons nearly fill whole bands, so the real one may well be a semiconductor."]}, "run_times": {"this_property": ["r²SCAN single point with band energies, 12 runs (16 atoms, 384 k-points, spin-polarised): from 30 s (bands at 110 k-points) to 49 s (bands at 320 k-points) on 16 vCPUs (AMD EPYC), summing to 8.0 min.", "BoltzTraP2, band interpolation and Boltzmann transport, 4 runs (16 atoms, 8 bands): from 5 s (110 irreducible k-points) to 27 s (1,986 irreducible k-points) on 4 vCPUs (AMD EPYC), summing to 45 s.", "Together these used 2.2 vCPU-hours."]}}